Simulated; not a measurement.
{"material": "Rh₂P on Si(111)", "family": "metallic compounds on silicon and germanium", "design": {"semiconductor": "Si", "face": "(111)", "contact": "Rh2P"}, "name": "Rh₂P on Si(111)", "semiconductor": "Si", "semiconductor_face": "(111)", "contact": "Rh2P", "contact_structure": "relaxed from COD 1539071", "contact_space_group": "Fm-3m", "spin": "none, so any magnetic order is left out", "terminating_element": null, "segregated_element": null, "method": "Periodic cells of alternating semiconductor and contact, each with two interfaces and its own orientation of the contact, which takes the strain. The learned potential PET-MAD chose each cell's endings and arrangement. Our DFT code then relaxed all but the semiconductor's middle in r²SCAN (PAW, 480 eV). A barrier joins r²SCAN's Fermi level to the bulk's HSE06 band edges through the electrostatic potential in that middle, with spin–orbit coupling in the valence edge. It and the interface energy are means of the cell's two interfaces. The interface energy is against the bulk semiconductor and the strained contact, whose strain energy is the learned potential's, at the chemical potentials given, which are in the middle of any range that is left free, and against the pure element for any added atoms. That with no reservoir has each cell at the potentials that favour it least, of those that the two crystals allow. A relaxation has settled once its forces are under 0.12 eV/Å and the next step promises under 0.03 eV, or once they are under 0.35 eV/Å and two steps have gained under 0.03 eV.", "check_against_measurements": {"summary": "This method failed its comparison with measurements on such contacts. Against published barriers of 12 compound contacts on Si and Ge, half of them sputtered nitrides and most with one reading, it was 0.30 eV off (root mean square). The difference between two contacts was 0.36 eV off, which is worse than the 0.26 eV of predicting none, and had the right sign in only 7 of 18 pairs that differ by 0.2 eV or more. Three of the nitrides, including the worst miss, had an amorphous layer at the interface, which the calculation lacks, but it fails without them too. SiGe and interface energies are unchecked. So these values are this method's, and aren't known to be a real contact's.", "properties": {}}, "notes": ["every interface is clean and at 0 K; the search lets the outer 3 to 4 Å of each crystal mix, which for a reactive metal can take up most or all of the contact, as that may be only 11 Å thick", "the search is short and can miss the lowest arrangement, and the barriers have no image lowering or band bending", "the k-mesh is shifted to leave out the zone's centre, so states at a band's very edge aren't sampled; a negative barrier means that the Fermi level lies in the band, and its size is rough", "VASP supplied the band edges' small steps from the k-mesh to the true extrema, and the spin–orbit shift"], "caution": "Some of these results are doubtful; see the notes after them.", "electron_barrier_eV": 0.48, "hole_barrier_eV": 0.64, "hse06_band_gap_eV": 1.12, "interface_energy_J_per_m2": -0.26, "interface_energy_with_no_reservoir_J_per_m2": 0.81, "values_are": "means over the cells", "cells_without_a_result": 0, "barrier_standard_error_eV": 0.08, "barrier_standard_error_is": "from the 0.14 eV by which such a contact's cells usually scatter", "chemical_potentials_against_the_elements_eV": {"Si": 0.0, "Rh": -0.63, "P": -1.27}, "cells": [{"contact_face": "(111)", "contact_strains_percent": [-1.2, -1.2], "area_angstrom2": 38.4, "formula": "P9Rh27Si48", "electron_barrier_eV": 0.47, "hole_barrier_eV": 0.65, "interface_energy_J_per_m2": -0.3, "depth_of_the_deepest_atom_whose_bonding_differs_from_the_bulks_angstrom": 4.0, "k_mesh": [6, 6, 1], "largest_force_eV_per_angstrom": 0.042, "relaxation_settled": true, "thickest_mixed_layer_angstrom": 1.5, "contact_atoms": 36, "contact_atoms_over_3.6_angstrom_from_the_semiconductors": 9, "structure_from_the_learned_potential": {"lattice_angstrom": [[0.0, 6.662, 0.0], [-5.77, -3.331, 0.0], [-0.11, 0.039, 36.612]], "species": ["Rh", "Rh", "Rh", "P", "P", "P", "Rh", "Rh", "Rh", "Si", "Si", "Si", "Rh", "Rh", "Rh", "Rh", "Rh", "Si", "Si", "Si", "Si", "Si", "Si", "Si", "Si", "Si", "Si", "Si", "Si", "Si", "Si", "Si", "Si", "Si", "Si", "Si", "Si", "Si", "Si", "Si", "Si", "Si", "Si", "Si", "Si", "Si", "Si", "Si", "Si", "Si", "Si", "Si", "Si", "Si", "Si", "Si", "Si", "Si", "Si", "Rh", "Rh", "Si", "Si", "Rh", "Rh", "Si", "Rh", "Rh", "Rh", "P", "P", "P", "Rh", "Rh", "Rh", "Rh", "Rh", "Rh", "P", "P", "P", "Rh", "Rh", "Rh"], "cartesian_positions_angstrom": [[0.012, 2.275, -14.344], [-1.941, -1.112, -14.345], [-3.812, 2.226, -14.342], [0.01, 0.02, -13.657], [-3.834, 0.02, -13.59], [-1.913, 3.349, -13.588], [-1.808, 1.066, -12.636], [-3.947, -2.26, -12.63], [-5.762, 1.252, -12.632], [-4.023, 2.346, -11.136], [-1.736, -0.989, -11.137], [0.011, 2.036, -11.133], [-1.918, 3.348, -10.982], [-3.836, 0.023, -10.981], [0.007, 5.008, -9.708], [-4.314, -2.475, -9.699], [-1.438, 0.856, -9.706], [-1.91, 3.331, -8.512], [-3.839, -0.001, -8.511], [-5.76, 3.338, -7.995], [-5.758, 0.956, -7.431], [-3.691, 4.52, -7.425], [-2.052, 1.187, -7.428], [-1.923, 1.11, -5.104], [-3.846, -2.221, -5.104], [0.0, 4.442, -5.104], [0.0, 2.221, -4.318], [-1.923, -1.11, -4.318], [-3.846, 2.221, -4.318], [0.0, 2.221, -1.963], [-1.923, -1.11, -1.963], [-3.846, 2.221, -1.963], [-3.846, 0.0, -1.178], [0.0, 6.662, -1.178], [-1.923, 3.331, -1.178], [-3.846, 0.0, 1.178], [0.0, 6.662, 1.178], [-1.923, 3.331, 1.178], [-1.923, 1.11, 1.963], [-3.846, -2.221, 1.963], [0.0, 4.442, 1.963], [-1.923, 1.11, 4.318], [-3.846, -2.221, 4.318], [0.0, 4.442, 4.318], [0.0, 2.221, 5.104], [-1.923, -1.11, 5.104], [-3.846, 2.221, 5.104], [-3.854, 2.219, 7.46], [-5.769, -1.136, 7.467], [-1.907, 5.558, 7.466], [-3.85, -0.005, 8.231], [-1.926, 3.328, 8.225], [-5.754, 3.316, 8.295], [-1.986, 3.488, 10.542], [-4.017, -0.041, 10.55], [-5.75, 3.308, 10.653], [-1.912, 1.096, 11.273], [-0.07, 4.475, 11.609], [-3.922, -2.195, 11.609], [-2.042, 2.856, 12.822], [-3.495, 0.344, 12.829], [-0.315, 2.053, 14.07], [-1.936, -0.751, 14.074], [-0.148, 4.458, 14.06], [-3.936, -2.104, 14.057], [-3.858, 2.228, 14.192], [-0.255, 0.149, 15.62], [-2.051, 3.256, 15.688], [-3.843, 0.146, 15.69], [-0.098, 4.487, 16.591], [-3.932, -2.155, 16.593], [-2.041, 1.18, 16.702], [-0.065, 2.294, 17.375], [-2.016, -1.09, 17.376], [-3.997, 2.308, 17.39], [-3.949, -2.16, 19.014], [-0.102, 4.501, 19.015], [-2.018, 1.166, 19.015], [-0.088, 2.297, 19.82], [-2.03, -1.069, 19.82], [-3.95, 2.283, 19.819], [-2.025, 3.381, 20.63], [-3.939, 0.064, 20.631], [-0.104, 0.062, 20.631]]}, "structure_relaxed_in_r2scan": {"lattice_angstrom": [[0.0, 6.662, 0.0], [-5.77, -3.331, 0.0], [-0.128, 0.056, 36.676]], "species": ["Rh", "Rh", "Rh", "P", "P", "P", "Rh", "Rh", "Rh", "Si", "Si", "Si", "Rh", "Rh", "Rh", "Rh", "Rh", "Si", "Si", "Si", "Si", "Si", "Si", "Si", "Si", "Si", "Si", "Si", "Si", "Si", "Si", "Si", "Si", "Si", "Si", "Si", "Si", "Si", "Si", "Si", "Si", "Si", "Si", "Si", "Si", "Si", "Si", "Si", "Si", "Si", "Si", "Si", "Si", "Si", "Si", "Si", "Si", "Si", "Si", "Rh", "Rh", "Si", "Si", "Rh", "Rh", "Si", "Rh", "Rh", "Rh", "P", "P", "P", "Rh", "Rh", "Rh", "Rh", "Rh", "Rh", "P", "P", "P", "Rh", "Rh", "Rh"], "cartesian_positions_angstrom": [[0.044, 2.236, -14.366], [-1.9, -1.134, -14.367], [-3.788, 2.204, -14.356], [0.043, -0.01, -13.676], [-3.804, -0.008, -13.673], [-1.882, 3.322, -13.672], [-1.796, 1.05, -12.624], [-3.896, -2.267, -12.618], [-5.739, 1.199, -12.617], [-4.001, 2.324, -11.166], [-1.698, -1.006, -11.138], [0.036, 1.995, -11.137], [-1.887, 3.327, -10.941], [-3.813, -0.008, -10.937], [0.052, 5.035, -9.663], [-4.323, -2.544, -9.659], [-1.382, 0.812, -9.681], [-1.965, 3.355, -8.564], [-3.886, 0.034, -8.562], [-5.768, 3.339, -7.938], [-5.838, 0.911, -7.421], [-3.699, 4.608, -7.418], [-2.142, 1.24, -7.446], [-1.923, 1.11, -5.104], [-3.846, -2.221, -5.104], [0.0, 4.442, -5.104], [0.0, 2.221, -4.318], [-1.923, -1.11, -4.318], [-3.846, 2.221, -4.318], [0.0, 2.221, -1.963], [-1.923, -1.11, -1.963], [-3.846, 2.221, -1.963], [-3.846, 0.0, -1.178], [0.0, 6.662, -1.178], [-1.923, 3.331, -1.178], [-3.846, 0.0, 1.178], [0.0, 6.662, 1.178], [-1.923, 3.331, 1.178], [-1.923, 1.11, 1.963], [-3.846, -2.221, 1.963], [0.0, 4.442, 1.963], [-1.923, 1.11, 4.318], [-3.846, -2.221, 4.318], [0.0, 4.442, 4.318], [0.0, 2.221, 5.104], [-1.923, -1.11, 5.104], [-3.846, 2.221, 5.104], [-3.85, 2.22, 7.457], [-5.761, -1.137, 7.465], [-1.896, 5.556, 7.465], [-3.836, -0.008, 8.218], [-1.913, 3.324, 8.216], [-5.74, 3.312, 8.3], [-1.939, 3.521, 10.531], [-4.024, -0.089, 10.533], [-5.72, 3.297, 10.668], [-1.897, 1.092, 11.23], [-0.047, 4.466, 11.642], [-3.895, -2.2, 11.64], [-2.068, 2.817, 12.773], [-3.476, 0.38, 12.774], [-0.34, 2.029, 14.049], [-1.929, -0.722, 14.05], [-0.152, 4.438, 14.052], [-3.921, -2.09, 14.049], [-3.857, 2.225, 14.21], [-0.257, 0.148, 15.603], [-2.056, 3.266, 15.682], [-3.856, 0.143, 15.682], [-0.114, 4.497, 16.627], [-3.954, -2.152, 16.627], [-2.055, 1.184, 16.708], [-0.084, 2.293, 17.379], [-2.028, -1.076, 17.378], [-4.014, 2.316, 17.385], [-3.949, -2.154, 19.033], [-0.111, 4.494, 19.033], [-2.025, 1.167, 19.029], [-0.098, 2.28, 19.838], [-2.025, -1.058, 19.838], [-3.957, 2.283, 19.832], [-2.029, 3.381, 20.648], [-3.944, 0.064, 20.648], [-0.101, 0.057, 20.656]]}}, {"contact_face": "(111)", "contact_strains_percent": [-1.2, -1.2], "area_angstrom2": 38.4, "formula": "P9Rh26Si50", "electron_barrier_eV": 0.39, "hole_barrier_eV": 0.73, "interface_energy_J_per_m2": -0.33, "rough_electron_barriers_at_the_semiconductors_upper_and_lower_faces_from_the_field_in_its_middle_eV": [0.46, 0.32], "depth_of_the_deepest_atom_whose_bonding_differs_from_the_bulks_angstrom": 3.9, "k_mesh": [6, 6, 1], "largest_force_eV_per_angstrom": 0.152, "relaxation_settled": true, "thickest_mixed_layer_angstrom": 1.9, "contact_atoms": 35, "contact_atoms_over_3.6_angstrom_from_the_semiconductors": 18, "structure_from_the_learned_potential": {"lattice_angstrom": [[0.0, 6.662, 0.0], [-5.77, -3.331, 0.0], [-2.164, 1.13, 37.576]], "species": ["Rh", "Rh", "Rh", "P", "P", "P", "Rh", "Rh", "Rh", "Rh", "Rh", "Rh", "Si", "Si", "Si", "Rh", "Si", "Si", "Si", "Si", "Si", "Si", "Si", "Si", "Si", "Si", "Si", "Si", "Si", "Si", "Si", "Si", "Si", "Si", "Si", "Si", "Si", "Si", "Si", "Si", "Si", "Si", "Si", "Si", "Si", "Si", "Si", "Si", "Si", "Si", "Si", "Si", "Si", "Si", "Si", "Si", "Si", "Si", "Rh", "Si", "Si", "Si", "Rh", "Si", "Si", "Rh", "Rh", "Rh", "Rh", "Rh", "P", "P", "P", "Rh", "Rh", "Rh", "Rh", "Rh", "Rh", "P", "P", "P", "Rh", "Rh", "Rh"], "cartesian_positions_angstrom": [[-3.711, -0.074, -17.545], [-5.637, 3.262, -17.546], [-1.771, 3.254, -17.543], [-3.709, 2.153, -16.731], [-5.624, -1.187, -16.729], [-1.787, 5.48, -16.728], [-5.632, 1.054, -15.93], [-1.803, 1.032, -15.929], [-3.688, 4.356, -15.928], [-5.579, -1.214, -14.242], [-1.802, 5.542, -14.097], [-3.772, 2.134, -14.093], [-5.67, 1.005, -13.595], [-1.778, 1.087, -13.594], [-3.697, 4.366, -13.566], [-1.683, 3.201, -12.495], [-5.47, -1.275, -11.747], [-1.84, -1.019, -11.62], [-3.877, 2.118, -11.62], [-3.774, -0.047, -10.67], [-5.684, 3.305, -10.67], [-2.347, 3.584, -10.366], [-3.828, -0.02, -8.306], [-5.741, 3.33, -8.306], [-1.903, 3.322, -8.141], [-5.724, 1.121, -7.472], [-1.908, 1.069, -7.472], [-3.849, 4.445, -7.446], [-1.923, 1.11, -5.104], [-3.846, -2.221, -5.104], [0.0, 4.442, -5.104], [0.0, 2.221, -4.318], [-1.923, -1.11, -4.318], [-3.846, 2.221, -4.318], [0.0, 2.221, -1.963], [-1.923, -1.11, -1.963], [-3.846, 2.221, -1.963], [-3.846, 0.0, -1.178], [0.0, 6.662, -1.178], [-1.923, 3.331, -1.178], [-3.846, 0.0, 1.178], [0.0, 6.662, 1.178], [-1.923, 3.331, 1.178], [-1.923, 1.11, 1.963], [-3.846, -2.221, 1.963], [0.0, 4.442, 1.963], [-1.923, 1.11, 4.318], [-3.846, -2.221, 4.318], [0.0, 4.442, 4.318], [0.0, 2.221, 5.104], [-1.923, -1.11, 5.104], [-3.846, 2.221, 5.104], [-0.018, 2.214, 7.433], [-3.842, 2.219, 7.466], [-1.927, -1.1, 7.467], [-3.834, 0.012, 8.28], [-1.942, 3.355, 8.28], [-5.761, 3.309, 8.281], [-5.542, -0.975, 9.864], [-0.223, 6.359, 10.615], [-2.303, 3.296, 10.614], [-3.498, 0.207, 10.68], [-1.58, 1.314, 11.603], [-4.471, -1.99, 11.771], [-0.119, 3.787, 11.776], [-2.041, 5.312, 11.848], [-4.119, 2.247, 11.848], [-4.096, -0.14, 13.391], [-1.956, 3.231, 13.56], [-0.106, 0.031, 13.561], [-3.953, 2.192, 14.381], [-2.006, 5.485, 14.382], [-0.137, 2.146, 14.499], [-2.094, 1.018, 15.167], [-0.075, 4.408, 15.189], [-3.915, 4.4, 15.188], [-0.108, 2.159, 16.812], [-3.948, 2.178, 16.805], [-2.014, -1.168, 16.805], [-2.04, 1.05, 17.611], [-0.1, 4.4, 17.624], [-3.935, -2.278, 17.627], [-3.953, -0.056, 18.424], [-2.017, 3.271, 18.426], [-0.103, -0.046, 18.433]]}, "structure_relaxed_in_r2scan": {"lattice_angstrom": [[0.0, 6.662, 0.0], [-5.77, -3.331, 0.0], [-2.149, 1.157, 37.6]], "species": ["Rh", "Rh", "Rh", "P", "P", "P", "Rh", "Rh", "Rh", "Rh", "Rh", "Rh", "Si", "Si", "Si", "Rh", "Si", "Si", "Si", "Si", "Si", "Si", "Si", "Si", "Si", "Si", "Si", "Si", "Si", "Si", "Si", "Si", "Si", "Si", "Si", "Si", "Si", "Si", "Si", "Si", "Si", "Si", "Si", "Si", "Si", "Si", "Si", "Si", "Si", "Si", "Si", "Si", "Si", "Si", "Si", "Si", "Si", "Si", "Rh", "Si", "Si", "Si", "Rh", "Si", "Si", "Rh", "Rh", "Rh", "Rh", "Rh", "P", "P", "P", "Rh", "Rh", "Rh", "Rh", "Rh", "Rh", "P", "P", "P", "Rh", "Rh", "Rh"], "cartesian_positions_angstrom": [[-3.723, -0.075, -17.541], [-5.641, 3.275, -17.548], [-1.766, 3.25, -17.535], [-3.706, 2.156, -16.736], [-5.63, -1.182, -16.726], [-1.797, 5.478, -16.743], [-5.636, 1.077, -15.934], [-1.81, 1.026, -15.926], [-3.694, 4.354, -15.927], [-5.58, -1.187, -14.219], [-1.846, 5.557, -14.06], [-3.785, 2.124, -14.062], [-5.706, 1.039, -13.598], [-1.771, 1.1, -13.595], [-3.74, 4.356, -13.558], [-1.712, 3.215, -12.506], [-5.521, -1.25, -11.718], [-1.865, -1.042, -11.58], [-3.874, 2.137, -11.586], [-3.806, -0.035, -10.676], [-5.716, 3.316, -10.676], [-2.285, 3.546, -10.362], [-3.844, -0.011, -8.309], [-5.757, 3.338, -8.308], [-1.919, 3.329, -8.123], [-5.73, 1.129, -7.472], [-1.919, 1.068, -7.47], [-3.865, 4.454, -7.448], [-1.923, 1.11, -5.104], [-3.846, -2.221, -5.104], [0.0, 4.442, -5.104], [0.0, 2.221, -4.318], [-1.923, -1.11, -4.318], [-3.846, 2.221, -4.318], [0.0, 2.221, -1.963], [-1.923, -1.11, -1.963], [-3.846, 2.221, -1.963], [-3.846, 0.0, -1.178], [0.0, 6.662, -1.178], [-1.923, 3.331, -1.178], [-3.846, 0.0, 1.178], [0.0, 6.662, 1.178], [-1.923, 3.331, 1.178], [-1.923, 1.11, 1.963], [-3.846, -2.221, 1.963], [0.0, 4.442, 1.963], [-1.923, 1.11, 4.318], [-3.846, -2.221, 4.318], [0.0, 4.442, 4.318], [0.0, 2.221, 5.104], [-1.923, -1.11, 5.104], [-3.846, 2.221, 5.104], [-0.025, 2.188, 7.484], [-3.857, 2.204, 7.449], [-1.93, -1.133, 7.442], [-3.813, -0.0, 8.216], [-1.972, 3.341, 8.273], [-5.778, 3.249, 8.28], [-5.324, -0.84, 9.931], [-0.201, 6.303, 10.62], [-2.315, 3.365, 10.608], [-3.402, 0.257, 10.702], [-1.482, 1.377, 11.488], [-4.483, -1.977, 11.825], [-0.11, 3.798, 11.82], [-2.019, 5.343, 11.889], [-4.062, 2.269, 11.863], [-4.079, -0.108, 13.401], [-1.884, 3.225, 13.544], [-0.069, 0.085, 13.528], [-3.925, 2.204, 14.383], [-1.984, 5.497, 14.386], [-0.101, 2.161, 14.533], [-2.067, 1.026, 15.167], [-0.045, 4.444, 15.193], [-3.866, 4.409, 15.187], [-0.078, 2.174, 16.821], [-3.926, 2.2, 16.825], [-1.998, -1.135, 16.824], [-2.015, 1.077, 17.627], [-0.083, 4.426, 17.627], [-3.909, -2.258, 17.641], [-3.936, -0.031, 18.444], [-1.985, 3.298, 18.44], [-0.082, -0.022, 18.46]]}}, {"contact_face": "(111)", "contact_strains_percent": [-1.2, -1.2], "area_angstrom2": 89.7, "formula": "P21Rh59Si109", "electron_barrier_eV": 0.58, "hole_barrier_eV": 0.54, "interface_energy_J_per_m2": -0.15, "rough_electron_barriers_at_the_semiconductors_upper_and_lower_faces_from_the_field_in_its_middle_eV": [0.52, 0.63], "depth_of_the_deepest_atom_whose_bonding_differs_from_the_bulks_angstrom": 3.9, "k_mesh": [4, 4, 1], "largest_force_eV_per_angstrom": 0.072, "relaxation_settled": true, "thickest_mixed_layer_angstrom": 2.9, "contact_atoms": 80, "contact_atoms_over_3.6_angstrom_from_the_semiconductors": 32, "structure_from_the_learned_potential": {"lattice_angstrom": [[-1.923, 9.993, 0.0], [-7.693, -6.662, 0.0], [-3.581, 2.448, 35.659]], "species": ["Rh", "Rh", "Rh", "Rh", "Rh", "Rh", "Rh", "P", "P", "P", "P", "P", "P", "P", "Rh", "Rh", "Rh", "Rh", "Rh", "Rh", "Rh", "Rh", "Si", "Rh", "Si", "Rh", "Rh", "Rh", "Rh", "Si", "Si", "Si", "Si", "Si", "Si", "Rh", "Si", "Si", "Si", "Rh", "Si", "Si", "Si", "Si", "Si", "Si", "Si", "Si", "Si", "Si", "Si", "Si", "Si", "Si", "Si", "Si", "Si", "Si", "Si", "Si", "Si", "Si", "Si", "Si", "Si", "Si", "Si", "Si", "Si", "Si", "Si", "Si", "Si", "Si", "Si", "Si", "Si", "Si", "Si", "Si", "Si", "Si", "Si", "Si", "Si", "Si", "Si", "Si", "Si", "Si", "Si", "Si", "Si", "Si", "Si", "Si", "Si", "Si", "Si", "Si", "Si", "Si", "Si", "Si", "Si", "Si", "Si", "Si", "Si", "Si", "Si", "Si", "Si", "Si", "Si", "Si", "Si", "Si", "Si", "Si", "Si", "Si", "Si", "Si", "Rh", "Rh", "Rh", "Si", "Si", "Rh", "Si", "Rh", "Si", "Si", "Si", "Si", "Si", "Rh", "Si", "Si", "Rh", "Si", "Rh", "Si", "Rh", "Si", "Si", "Rh", "Rh", "Rh", "Rh", "Rh", "Rh", "Rh", "P", "P", "P", "P", "P", "P", "P", "Rh", "Rh", "Rh", "Rh", "Rh", "Rh", "Rh", "Rh", "Rh", "Rh", "Rh", "Rh", "Rh", "Rh", "P", "P", "P", "P", "P", "P", "P", "Rh", "Rh", "Rh", "Rh", "Rh", "Rh", "Rh"], "cartesian_positions_angstrom": [[-7.248, -4.82, -15.196], [-2.019, 8.015, -15.196], [-5.556, 6.638, -15.169], [-3.09, 0.429, -15.153], [-6.145, 2.776, -15.111], [-2.551, 4.257, -15.087], [-6.761, -1.008, -15.089], [-5.882, -3.042, -14.413], [-8.301, 3.098, -14.398], [-1.75, 2.148, -14.374], [-2.28, -1.608, -14.356], [-4.764, 4.597, -14.3], [-1.228, 5.967, -14.294], [-5.347, 0.736, -14.259], [-6.998, 4.956, -13.589], [-4.509, -1.321, -13.577], [-0.813, 0.064, -13.559], [-3.944, 2.491, -13.546], [-3.386, 6.391, -13.454], [-7.638, 1.028, -13.415], [-8.031, -2.966, -13.361], [-4.833, 4.66, -11.874], [-7.348, -4.654, -11.849], [-8.192, 3.259, -11.809], [-1.815, 7.956, -11.832], [-5.386, 0.802, -11.753], [-2.249, -1.447, -11.715], [-1.948, 1.662, -11.724], [-1.267, 5.683, -11.685], [-4.769, -1.516, -11.332], [-3.937, 2.683, -11.216], [-6.958, 5.308, -11.208], [-3.499, 6.314, -10.892], [-0.647, -0.022, -10.565], [-6.22, 2.853, -10.558], [-6.582, -2.832, -10.624], [-7.067, -0.334, -10.548], [-1.345, 3.634, -10.491], [-3.399, 0.279, -10.42], [-3.778, -3.163, -9.98], [-5.812, -3.325, -8.398], [-3.816, 6.596, -8.334], [-0.091, 0.008, -8.262], [-7.606, 0.038, -8.266], [-5.848, 3.287, -8.251], [-1.875, 3.43, -8.198], [-3.767, 0.08, -8.128], [-3.819, -2.208, -7.539], [-1.915, 7.765, -7.526], [-7.75, 4.456, -7.5], [-3.887, 4.417, -7.488], [-7.643, -2.153, -7.424], [-5.741, 1.123, -7.412], [-1.883, 1.212, -7.401], [-7.693, -2.221, -5.104], [-1.923, 7.773, -5.104], [-5.77, 1.11, -5.104], [-7.693, 4.442, -5.104], [-1.923, 1.11, -5.104], [-3.846, 4.442, -5.104], [-3.846, -2.221, -5.104], [-5.77, -1.11, -4.318], [-7.693, 2.221, -4.318], [-3.846, 2.221, -4.318], [-5.77, 5.552, -4.318], [-7.693, -4.442, -4.318], [-1.923, 5.552, -4.318], [-1.923, -1.11, -4.318], [-5.77, -1.11, -1.963], [-7.693, 2.221, -1.963], [-3.846, 2.221, -1.963], [-5.77, 5.552, -1.963], [-7.693, -4.442, -1.963], [-1.923, 5.552, -1.963], [-1.923, -1.11, -1.963], [-3.846, 0.0, -1.178], [-5.77, 3.331, -1.178], [-1.923, 3.331, -1.178], [-3.846, 6.662, -1.178], [-5.77, -3.331, -1.178], [-7.693, 0.0, -1.178], [-1.923, 9.993, -1.178], [-3.846, 0.0, 1.178], [-5.77, 3.331, 1.178], [-1.923, 3.331, 1.178], [-3.846, 6.662, 1.178], [-5.77, -3.331, 1.178], [-7.693, 0.0, 1.178], [-1.923, 9.993, 1.178], [-1.923, 1.11, 1.963], [-3.846, 4.442, 1.963], [-7.693, -2.221, 1.963], [-1.923, 7.773, 1.963], [-3.846, -2.221, 1.963], [-5.77, 1.11, 1.963], [-7.693, 4.442, 1.963], [-1.923, 1.11, 4.318], [-3.846, 4.442, 4.318], [-7.693, -2.221, 4.318], [-1.923, 7.773, 4.318], [-3.846, -2.221, 4.318], [-5.77, 1.11, 4.318], [-7.693, 4.442, 4.318], [-7.693, -4.442, 5.104], [-1.923, 5.552, 5.104], [-5.77, -1.11, 5.104], [-7.693, 2.221, 5.104], [-1.923, -1.11, 5.104], [-3.846, 2.221, 5.104], [-5.77, 5.552, 5.104], [-1.94, 5.688, 7.37], [-7.706, -4.382, 7.44], [-7.735, 2.225, 7.478], [-1.969, -1.157, 7.475], [-3.85, 2.271, 7.523], [-5.724, 5.539, 7.494], [-5.735, -1.139, 7.51], [-0.082, 0.037, 8.104], [-1.913, 3.482, 8.082], [-7.665, -0.06, 8.302], [-5.911, 3.38, 8.46], [-3.822, -0.018, 8.365], [-5.759, -3.411, 8.314], [-3.832, 6.634, 8.409], [-4.441, 1.973, 9.933], [-7.217, 4.65, 10.454], [-7.44, 1.79, 10.14], [-1.739, 4.565, 10.14], [-9.314, 3.292, 10.373], [-7.28, -1.013, 10.55], [-3.446, -0.186, 10.767], [-3.503, 6.14, 10.739], [-4.874, 4.225, 10.786], [-9.072, 0.435, 11.087], [-6.142, -3.097, 10.684], [-5.715, 0.694, 11.454], [-2.642, 2.162, 11.449], [-8.387, -3.221, 11.936], [-6.876, -5.034, 12.253], [-3.68, 8.125, 11.862], [-1.285, 0.364, 12.072], [-5.755, 6.485, 11.7], [-5.002, -1.471, 12.171], [-7.078, 2.672, 12.317], [-4.631, 2.796, 12.658], [-2.869, 4.503, 12.71], [-7.686, -1.002, 12.958], [-6.577, 4.824, 13.156], [-2.224, 6.708, 13.319], [-6.025, 0.686, 13.821], [-8.823, 3.174, 13.952], [-2.799, -1.564, 13.936], [-6.495, -3.075, 13.954], [-2.232, 2.246, 13.956], [-1.508, 0.178, 14.81], [-5.058, -1.276, 14.763], [-8.111, 1.131, 14.88], [-4.411, 2.571, 14.926], [-3.998, 6.514, 14.981], [-8.565, -2.847, 15.027], [-7.617, 4.901, 15.114], [-3.057, 4.466, 15.336], [-4.261, -3.338, 15.594], [-7.335, -0.968, 15.521], [-6.631, 2.858, 15.595], [-3.705, 0.491, 15.598], [-2.575, 8.18, 15.686], [-7.838, -4.833, 15.753], [-1.516, 0.158, 17.307], [-7.531, 4.911, 17.357], [-8.625, -2.671, 17.309], [-3.947, 6.347, 17.263], [-5.081, -1.261, 17.215], [-8.054, 1.115, 17.24], [-4.45, 2.617, 17.237], [-7.818, -4.777, 18.174], [-4.234, -3.294, 18.103], [-7.23, -0.927, 18.09], [-2.592, 8.121, 18.115], [-3.685, 0.481, 18.058], [-6.676, 2.858, 18.083], [-3.119, 4.325, 18.121], [-2.873, -1.595, 18.892], [-8.898, 3.147, 18.947], [-2.303, 2.231, 18.89], [-5.332, 4.643, 18.893], [-6.417, -3.003, 18.932], [-1.746, 6.08, 18.891], [-5.852, 0.827, 18.859]]}, "structure_relaxed_in_r2scan": {"lattice_angstrom": [[-1.923, 9.993, 0.0], [-7.693, -6.662, 0.0], [-3.578, 2.439, 35.624]], "species": ["Rh", "Rh", "Rh", "Rh", "Rh", "Rh", "Rh", "P", "P", "P", "P", "P", "P", "P", "Rh", "Rh", "Rh", "Rh", "Rh", "Rh", "Rh", "Rh", "Si", "Rh", "Si", "Rh", "Rh", "Rh", "Rh", "Si", "Si", "Si", "Si", "Si", "Si", "Rh", "Si", "Si", "Si", "Rh", "Si", "Si", "Si", "Si", "Si", "Si", "Si", "Si", "Si", "Si", "Si", "Si", "Si", "Si", "Si", "Si", "Si", "Si", "Si", "Si", "Si", "Si", "Si", "Si", "Si", "Si", "Si", "Si", "Si", "Si", "Si", "Si", "Si", "Si", "Si", "Si", "Si", "Si", "Si", "Si", "Si", "Si", "Si", "Si", "Si", "Si", "Si", "Si", "Si", "Si", "Si", "Si", "Si", "Si", "Si", "Si", "Si", "Si", "Si", "Si", "Si", "Si", "Si", "Si", "Si", "Si", "Si", "Si", "Si", "Si", "Si", "Si", "Si", "Si", "Si", "Si", "Si", "Si", "Si", "Si", "Si", "Si", "Si", "Si", "Rh", "Rh", "Rh", "Si", "Si", "Rh", "Si", "Rh", "Si", "Si", "Si", "Si", "Si", "Rh", "Si", "Si", "Rh", "Si", "Rh", "Si", "Rh", "Si", "Si", "Rh", "Rh", "Rh", "Rh", "Rh", "Rh", "Rh", "P", "P", "P", "P", "P", "P", "P", "Rh", "Rh", "Rh", "Rh", "Rh", "Rh", "Rh", "Rh", "Rh", "Rh", "Rh", "Rh", "Rh", "Rh", "P", "P", "P", "P", "P", "P", "P", "Rh", "Rh", "Rh", "Rh", "Rh", "Rh", "Rh"], "cartesian_positions_angstrom": [[-7.247, -4.824, -15.156], [-2.013, 7.998, -15.179], [-5.552, 6.636, -15.115], [-3.078, 0.427, -15.118], [-6.159, 2.758, -15.079], [-2.558, 4.268, -15.046], [-6.768, -1.03, -15.039], [-5.882, -3.052, -14.36], [-8.305, 3.086, -14.365], [-1.752, 2.153, -14.362], [-2.276, -1.623, -14.332], [-4.772, 4.588, -14.28], [-1.22, 5.96, -14.298], [-5.345, 0.731, -14.269], [-7.001, 4.949, -13.54], [-4.508, -1.309, -13.537], [-0.821, 0.034, -13.521], [-3.953, 2.498, -13.525], [-3.355, 6.395, -13.387], [-7.636, 1.01, -13.369], [-8.045, -2.996, -13.297], [-4.856, 4.652, -11.839], [-7.354, -4.642, -11.751], [-8.231, 3.256, -11.79], [-1.839, 7.954, -11.807], [-5.338, 0.819, -11.734], [-2.262, -1.491, -11.68], [-1.954, 1.708, -11.714], [-1.259, 5.679, -11.649], [-4.8, -1.507, -11.308], [-3.946, 2.697, -11.214], [-6.986, 5.324, -11.171], [-3.497, 6.281, -10.848], [-0.688, -0.034, -10.558], [-6.256, 2.842, -10.551], [-6.622, -2.779, -10.566], [-7.068, -0.258, -10.563], [-1.361, 3.633, -10.483], [-3.349, 0.262, -10.416], [-3.831, -3.147, -9.938], [-5.803, -3.346, -8.366], [-3.827, 6.599, -8.33], [-0.101, 0.011, -8.262], [-7.615, 0.058, -8.274], [-5.848, 3.291, -8.254], [-1.877, 3.431, -8.191], [-3.775, 0.09, -8.13], [-3.826, -2.194, -7.536], [-1.922, 7.771, -7.528], [-7.754, 4.446, -7.497], [-3.892, 4.414, -7.492], [-7.637, -2.146, -7.445], [-5.745, 1.133, -7.409], [-1.885, 1.214, -7.397], [-7.693, -2.221, -5.104], [-1.923, 7.773, -5.104], [-5.77, 1.11, -5.104], [-7.693, 4.442, -5.104], [-1.923, 1.11, -5.104], [-3.846, 4.442, -5.104], [-3.846, -2.221, -5.104], [-5.77, -1.11, -4.318], [-7.693, 2.221, -4.318], [-3.846, 2.221, -4.318], [-5.77, 5.552, -4.318], [-7.693, -4.442, -4.318], [-1.923, 5.552, -4.318], [-1.923, -1.11, -4.318], [-5.77, -1.11, -1.963], [-7.693, 2.221, -1.963], [-3.846, 2.221, -1.963], [-5.77, 5.552, -1.963], [-7.693, -4.442, -1.963], [-1.923, 5.552, -1.963], [-1.923, -1.11, -1.963], [-3.846, 0.0, -1.178], [-5.77, 3.331, -1.178], [-1.923, 3.331, -1.178], [-3.846, 6.662, -1.178], [-5.77, -3.331, -1.178], [-7.693, 0.0, -1.178], [-1.923, 9.993, -1.178], [-3.846, 0.0, 1.178], [-5.77, 3.331, 1.178], [-1.923, 3.331, 1.178], [-3.846, 6.662, 1.178], [-5.77, -3.331, 1.178], [-7.693, 0.0, 1.178], [-1.923, 9.993, 1.178], [-1.923, 1.11, 1.963], [-3.846, 4.442, 1.963], [-7.693, -2.221, 1.963], [-1.923, 7.773, 1.963], [-3.846, -2.221, 1.963], [-5.77, 1.11, 1.963], [-7.693, 4.442, 1.963], [-1.923, 1.11, 4.318], [-3.846, 4.442, 4.318], [-7.693, -2.221, 4.318], [-1.923, 7.773, 4.318], [-3.846, -2.221, 4.318], [-5.77, 1.11, 4.318], [-7.693, 4.442, 4.318], [-7.693, -4.442, 5.104], [-1.923, 5.552, 5.104], [-5.77, -1.11, 5.104], [-7.693, 2.221, 5.104], [-1.923, -1.11, 5.104], [-3.846, 2.221, 5.104], [-5.77, 5.552, 5.104], [-1.99, 5.704, 7.369], [-7.721, -4.356, 7.44], [-7.738, 2.253, 7.46], [-1.975, -1.146, 7.482], [-3.894, 2.288, 7.5], [-5.755, 5.567, 7.508], [-5.749, -1.12, 7.513], [-0.089, 0.063, 8.115], [-1.958, 3.47, 8.073], [-7.704, -0.046, 8.254], [-5.909, 3.404, 8.444], [-3.84, -0.02, 8.41], [-5.789, -3.365, 8.34], [-3.854, 6.654, 8.443], [-4.388, 1.991, 9.908], [-7.25, 4.639, 10.354], [-7.424, 1.758, 10.035], [-1.731, 4.556, 10.114], [-9.32, 3.2, 10.375], [-7.231, -1.089, 10.425], [-3.428, -0.198, 10.792], [-3.484, 6.115, 10.756], [-4.979, 4.305, 10.87], [-9.002, 0.386, 11.029], [-6.037, -3.129, 10.772], [-5.727, 0.737, 11.393], [-2.631, 2.151, 11.442], [-8.368, -3.238, 11.871], [-6.906, -5.078, 12.168], [-3.362, 8.065, 11.966], [-1.312, 0.33, 12.077], [-5.55, 6.714, 11.958], [-5.064, -1.399, 12.184], [-7.065, 2.693, 12.224], [-4.614, 2.801, 12.626], [-2.82, 4.485, 12.681], [-7.535, -1.087, 12.854], [-6.617, 4.888, 13.033], [-1.957, 6.638, 13.354], [-6.012, 0.723, 13.788], [-8.781, 3.143, 13.883], [-2.841, -1.616, 13.859], [-6.504, -3.07, 13.921], [-2.239, 2.225, 13.916], [-1.52, 0.166, 14.817], [-5.078, -1.284, 14.803], [-8.096, 1.134, 14.896], [-4.416, 2.55, 14.911], [-3.99, 6.504, 14.953], [-8.557, -2.881, 15.026], [-7.594, 4.852, 15.067], [-3.053, 4.462, 15.254], [-4.257, -3.37, 15.543], [-7.352, -0.966, 15.457], [-6.625, 2.83, 15.576], [-3.703, 0.47, 15.569], [-2.591, 8.181, 15.614], [-7.816, -4.867, 15.705], [-1.519, 0.149, 17.289], [-7.517, 4.889, 17.31], [-8.631, -2.667, 17.283], [-3.927, 6.314, 17.22], [-5.102, -1.286, 17.202], [-8.071, 1.082, 17.227], [-4.44, 2.623, 17.207], [-7.81, -4.787, 18.153], [-4.235, -3.318, 18.078], [-7.24, -0.951, 18.109], [-2.601, 8.103, 18.091], [-3.689, 0.468, 18.042], [-6.681, 2.845, 18.084], [-3.11, 4.3, 18.128], [-2.872, -1.633, 18.858], [-8.905, 3.12, 18.917], [-2.299, 2.219, 18.876], [-5.331, 4.643, 18.882], [-6.419, -3.032, 18.919], [-1.758, 6.07, 18.9], [-5.854, 0.816, 18.834]]}}], "notes_on_the_results": {"notes": ["in all of its cells the two crystals have mixed, so the interface isn't abrupt: the barrier there is that of the mixed layer found, and not of the contact's own crystal and face, and the interface energy includes the heat of that reaction, as far as this thin cell and short search let it go", "the search could add or remove atoms at the chemical potentials given, as if from a reservoir, and the interface energy includes what that gained; had the two crystals been their only source, with pure elements left over, the same cells would give 0.81 J/m², or less if those elements reacted in turn"]}, "run_times": ["structure search with the learned potential PET-MAD, 3 runs (84 to 189 atoms): 437 to 812 s each on 16 vCPUs (AMD EPYC, Intel Xeon).", "r²SCAN relaxation in our DFT code, 3 runs (84 to 189 atoms): 68 to 348 s each on 16 vCPUs (Intel Xeon).", "r²SCAN single point in our DFT code (84 atoms): 526 s on 16 vCPUs (Intel Xeon).", "r²SCAN single point in our DFT code, 2 runs (85 to 189 atoms): 145 to 266 s each on 16 vCPUs (AMD EPYC, Intel Xeon)."]}